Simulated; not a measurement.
{"formula": "MgRuIn4", "space_group": "I4/mcm", "property": "Bader charges", "method": {"name": "r²SCAN, with Bader's analysis of the density", "program": "our DFT code", "known_error": "In our tests on over 100 crystals, our DFT code's and VASP's mean charges of an element differed by 0.01 e in the median, and by about 0.3 e at most, in perchlorates, where our DFT code's match a calculation with all the electrons."}, "notes": ["A Bader charge is not an oxidation state: in a salt it's usually smaller, and in an alloy it also counts how the atoms share the space.", "Our own script averages the atoms' charges, and gives any maximum of the density on a bond between two like atoms of a non-metal or metalloid to those atoms.", "Electrons between the atoms, as in an electride, count as an atom's unless the density has a maximum there."], "structure": {"cell": {"a": 6.862, "c": 11.05}, "sites": [["Mg", "4c", 0, 0, 0], ["Ru", "4a", 0, 0, 0.25], ["In", "16l", 0.1622, 0.6622, 0.1419]], "relaxed_in": "r²SCAN", "starting_structure": "a calculated one from the Alexandria database"}, "values": {"mean_charges_e": {"Mg": 1.56, "Ru": -1.3, "In": -0.06}, "mean_basin_volumes_Å3": {"Mg": 6.4, "Ru": 23.3, "In": 25.1}}, "ground_state": {"method": "r²SCAN", "program": "our DFT code", "energy_above_hull_meV_per_atom": 83, "magnetic_order": "none"}, "run_times": {"this_property": ["Our DFT code, r²SCAN single point with Bader charges (12 atoms, 7×7×7 k-mesh): 33 s on 4 vCPUs (AMD EPYC)."]}}